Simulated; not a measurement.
{"formula": "HfO2", "space_group": "Pca2_1", "property": "point defect", "of": {"defect": "Ca on Hf's site"}, "method": {"name": "DD-RSH-CAM supercell at one k-point, with the atoms relaxed from where r²SCAN left them after a search in PBEsol, and corrected for its size, with r²SCAN's changes of energy in a larger supercell of 192 atoms", "program": "VASP 6.6.1, with our DFT code for the band gap and the permittivities, and pydefect 0.10.1 for the correction", "known_error": "This sort of defect wasn't checked systematically, but donors' levels deeper than 0.1 eV were 0.4 eV from measured ones on average, and anion vacancies' 0.2 eV; those tests had no larger supercell and no relaxation in the hybrid. This method failed a later check on impurities of many sorts, though it would have passed without the cases in Ge. It missed 6 of 24 measured levels, and we allowed at most a fifth. With each missed one put at a band edge, it was off by 19% of the gap on average, and a guess of mid-gap by 28%. That leaves out 82 more, which it hadn't settled or hadn't been run for. Of the 17 in hosts other than Ge it missed 3, and was off by 14%, against that guess's 25%."}, "notes": ["Charges from 0 to −2 were calculated, in a supercell of 96 atoms whose images lie 10.5 Å apart. There, at one mean-value k-point, away from Γ, VASP relaxed 27 defect structures with PBEsol, and then, with r²SCAN, the best at each charge that the defect held. A relaxation stops, often at its first step in the second functional, once it is predicted to gain under 4 meV more in the first or 8 meV in the second, and that gain is counted. One that runs out of steps may have up to 50 meV left. The size correction (after Kumagai and Oba) uses a static permittivity of 19 to 24 by axis.", "VASP then relaxed the perfect cell and four of the defect's structures in DD-RSH-CAM, on the same lattice. The perfect cell's atoms moved by up to 0.05 Å, which gained 0.15 eV, and the defect's structures were given the same moves beforehand. The valence-band top is the perfect cell's highest level, moved by r²SCAN's step from its k-point to the true top. The gap of 7.19 eV is DD-RSH-CAM's by our DFT code on r²SCAN's structure, plus the 0.07 eV by which relaxing widened it at the cell's k-point. These values leave out spin–orbit coupling, which narrows the ground state's gap by 0.05 eV. DD-RSH-CAM's share of exact exchange falls from 100% at short range to 21% at long range, which is the inverse of the crystal's electronic permittivity, and is half way between at 0.3 Å. Where a band edge is made of d levels whose shell isn't full, DD-RSH-CAM's gap can be far too wide: by 1 to 3 eV in the monoxides from MnO to NiO (Liu et al., 2020, J. Phys.: Condens. Matter 32, 015502). In our tests it is 0.7 eV too wide in TiO₂, whose shell is empty, and in LiCoO₂, whose cobalt has no moment, it is 6.5 eV where HSE06 gives 4.2.", "This Ca has no valence electron left to give once the defect's charge is −2, so at 0 the further holes are on the host's atoms. Only the nearest neighbours are listed, so longer bonds may be left out.", "The remaining notes are on the crystal's structure and ground state.", "The gap in r²SCAN is typically 20 to 30% too narrow, by our tests."], "caution": "Some of these results are doubtful; see the notes after them.", "values": {"host_band_gap_eV": 7.19, "stable_charges": [0, -2], "further_charges_may_be_stable": true, "transition_levels": [{"charges": "0/-2", "above_valence_band_eV": 1.79, "below_conduction_band_eV": 5.39}]}, "structure": {"cell": {"a": 5.247, "b": 5.031, "c": 5.06}, "sites": [["Hf", "4a", 0.0325, 0.233, 0], ["O", "4a", 0.133, 0.43, 0.3602], ["O", "4a", 0.2321, 0.9611, 0.7499]], "relaxed_in": "r²SCAN", "starting_structure": "a calculated one from the Materials Project"}, "ground_state": {"method": "r²SCAN", "program": "our DFT code", "energy_above_hull_meV_per_atom": 20, "magnetic_order": "none"}, "notes_on_the_results": {"notes": ["With r²SCAN, VASP also relaxed the states that are stable or nearly so in a larger supercell, of 192 atoms whose images lie 14.3 Å apart, and corrected them likewise. That changed their energies by −0.04 eV at 0, 0.00 eV at −1 and −0.02 eV at −2. DD-RSH-CAM wasn't run in that cell, and its energies at those charges are given the same changes.", "As the Fermi level rises through the gap, the defect's charge goes from 0 to −2. (0/−2) lies 1.79 eV above the valence-band top and 5.39 eV below the conduction-band bottom. It takes more than one electron at once, but there the charge −1 lies 0.04 eV higher, so near that a negative U isn't shown. No positive state was found to be stable in the gap.", "Counting from the valence-band top, the study from r²SCAN's energies, in HSE06's gap of 6.1 eV, has (0/−1) unsettled at 0.70 eV; (−1/−2) at 1.11 eV. That puts (−1/−2) 4.98 eV below HSE06's conduction-band bottom. That study's energy at a charge of −1 isn't plain r²SCAN's, whose self-interaction tends to spread a carrier. The trapped hole's energy is taken from its orbital, as calculated in the same structure without that carrier.", "At a charge of −2, it has 7 O at 2.19 to 2.45 Å, where Hf had 7 O at 2.03 to 2.29 Å. At a charge of 0, it has 7 O at 2.12 to 2.40 Å, where Hf had 7 O at 2.03 to 2.29 Å, and one O atom has moved 1.0 Å off its site, and two O have formed a bond of 1.46 Å.", "The defect's own relaxation in DD-RSH-CAM gained 0.07 eV at 0, 0.04 eV at −1 and 0.02 eV at −2. With self-interaction taken out, the study in r²SCAN traps a hole 1.11 eV from the valence-band top, at a charge of −1. Methods can differ by half an eV or more on such a carrier, even on one structure.", "The following capture's numbers are only for information, and aren't settled, since one of its two states isn't counted as stable. At a charge of 0 the defect can capture an electron from the conduction-band bottom, which frees 5.35 eV. The atoms then move, by 6.2 amu^½ Å in mass-weighted distance, and give 4.79 eV to phonons, so the emission peaks at 0.56 eV. Of that relaxation, 0.30 eV is the correction for the cell's size, mostly for the ions' polarisation beyond it. The motion and its forces are only those within the cell. By the forces that set off that motion, the phonons' mean energy is 54 meV, and so the Huang–Rhys factor is 90. That makes the band 1.19 eV wide at half its height in the cold, and 1.35 eV at 300 K. The two states' parabolas cross 0.02 eV up, which is the classical barrier to capture without light. Any error in DD-RSH-CAM's gap passes into these energies. This capture is at the level (0/−1), 1.84 eV above the valence-band top and 5.35 eV below the conduction-band bottom. That isn't among the levels above, since the state at a charge of −1 misses being stable by 0.04 eV where it comes nearest. In that state, with one unpaired electron and 76% of the atoms' spin on one O, it has 7 O at 2.23 to 2.44 Å, where Hf had 7 O at 2.03 to 2.29 Å.", "No run was made at a positive charge, since the search stops where PBEsol shows no level of the defect's own for more holes, so such a state isn't ruled out.", "The functionals r²SCAN, HSE06 and DD-RSH-CAM agree that this defect can turn negative (an acceptor level), but not on its charges: in r²SCAN it is stable at a charge of 0, −1 and −2; in HSE06 and DD-RSH-CAM at 0 and −2. A level counts here however deep it is, and needn't dope the crystal. Further charges may be stable in each. The one level that can be compared is (0/−2): HSE06 and DD-RSH-CAM put it 17% and 25% of the way up their gaps, and differ by 8% of the gap. Levels that aren't settled in r²SCAN are left out of this comparison, and the functionals may differ more on those. These results aren't independent: each hybrid starts from r²SCAN's structures and spins and tries no other charge, and r²SCAN takes HSE06's band edges.", "Across a series of dopants on Hf's site in this crystal, r²SCAN, HSE06 and DD-RSH-CAM mostly agree on the trend of the levels that all three give as values. Among 10 dopants, 29 pairs of those levels have the same charges and lie at least 5% of the gap apart in some functional, and all three put 26 of these pairs in the same order. That leaves out any level that one of them doesn't settle, on which they may agree less. On whether a dopant can turn positive, negative, both or neither anywhere in the gap, they agree for 10 of the 10 whose stable charges all three give.", "The remaining notes are on the crystal's structure and ground state.", "The crystal lies 20 meV per atom above another structure of this formula, a measured one (COD 1528988) in space group P2_1/c."]}, "run_times": {"this_property": ["Our DFT code, r²SCAN DFPT permittivity and Born charges with their ground state (12 atoms, 96 k-points, further k-points of its own for the field's response): 10 s on 16 vCPUs (AMD EPYC).", "Our DFT code, RPA@r²SCAN dielectric matrix at one q-point with its ground state (12 atoms, 4 k-points, 1,199 empty bands, 150 eV screening cutoff): 20 s on 16 vCPUs (AMD EPYC).", "Our DFT code, DD-RSH-CAM single point (12 atoms, 36 k-points): 30 s on 16 vCPUs (AMD EPYC).", "Our DFT code, DD-RSH-CAM's screened stand-in single point with band energies (12 atoms, 36 k-points, bands at 10 k-points): 87 s on 16 vCPUs (AMD EPYC).", "Our DFT code, r²SCAN single point (12 atoms, 96 k-points): 13 s on 4 vCPUs (AMD EPYC).", "Our DFT code, HSE06 single point with band energies (12 atoms, 36 k-points, bands at 10 k-points): 60 s on 16 vCPUs (AMD EPYC).", "Our DFT code, r²SCAN single point with band energies (12 atoms, 128 k-points, bands at 4 k-points): 17 s on 4 vCPUs (AMD EPYC).", "Our DFT code, r²SCAN DFPT Γ-point phonons, permittivity and Born charges with their ground state (12 atoms, 96 k-points, further k-points of its own for the field's response): 32 s on 16 vCPUs (AMD EPYC).", "pydefect, finite-size charge corrections, 25 runs: 2 to 6 s each on 4 vCPUs, summing to 82 s.", "Its runs, timed or not, include those on the perfect crystal, and the semilocal search for the defect's structures."]}}